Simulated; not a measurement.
{"property": "adsorption energy", "adsorbate": "OH", "adsorbate_name": "hydroxyl radical", "adsorbate_formula": "HO", "surface": "bare Nb(110)", "series": ["Adsorption of OHx on bare Nb(110), changing the number of H", "Adsorption of the radicals CH3, NH2, OH and F on bare Nb(110), changing the element", "Adsorption of OH on the close-packed faces of bare metals, changing the metal"], "definition": "The energy of the slab with one adsorbate, less those of the relaxed clean slab and the free adsorbate, so that a negative one means binding. It has no zero-point, thermal or spin–orbit term.", "method": "Plane-wave PAW DFT, with a dipole correction and Gaussian smearing of 0.2 eV, extrapolated to none. r²SCAN+rVV10 relaxed the slabs at a cutoff of 570 eV with a Γ-centred 3×3 mesh. rev-vdW-DF2, vdW-DF2 and RPBE each relaxed the lowest structure and its references again, with no search of its own (so a looser form may be lower in it) and with the slab scaled to its own lattice, at 510 eV (570 for vdW-DF2). The free adsorbate is in a box, at Γ with 0.01 eV of smearing. The DFT code's cutoffs are the middle of a smooth edge, and its single points have its search for lower electronic states. The slab's runs have no spin, and that with the adsorbate was tested for a magnetic state.", "slab": "The slab was cut from the bulk crystal, with 4 atomic layers. The lowest 2 are held at the bulk's places. Its cell has 64 Nb, and one adsorbate on one side, which is 0.81 per nm².", "search": "The learned potential PET-MAD with D3 and another learned potential proposed poses from 208 starts and 24 further moves. DFT took a few steps in 10 trials, and went on to relax 2. The search was for the whole molecule, and didn't look for its reactions, whose products may lie much lower. Starts were put in contact, so a barrier may lie between the gas and a structure here.", "known_errors": "Against 21 measured energies of atoms, CH₃, CO and NO on late transition metals, most at a higher coverage than ours, r²SCAN+rVV10 failed our check. It missed them by 0.55 eV on average (23% of their mean), always binding too strongly, and changes between like cases by 0.14 eV (38%). The other methods' errors in the energies were 20% in rev-vdW-DF2, 8% in vdW-DF2 and 8% in RPBE. For CO and NO alone r²SCAN+rVV10's error was 51%, and it put CO on another site on 4 of 5 metals where it is measured on top. Against the RPA on its own structures, on Cu, Ru, Mo and TiN, r²SCAN+rVV10 bound molecules more strongly by 0.42 eV on average (44%, in 38 cases), and atoms and radicals by 0.45 eV (12%, in 17). rev-vdW-DF2 did so by 21% and 13%. In 70 random cases, two searches that were at least as thorough as this one differed by over 0.05 eV in five (by up to 1.2 eV, or about 50%), and in a sixth only one of them found a minimum with the molecule whole. So a lower structure is missed in a few per cent or more. In 25 cases, 1.3 to 2 times the area moved the energy by 0.02 eV on average (1%), and 0.19 at most. On ten metallic faces two more held layers moved CO's and O's energies by 0.06 eV on average (2%), and by 0.13 at most.", "adsorption_energy_eV": {"r²SCAN+rVV10": -5.2, "rev-vdW-DF2": -5.09, "vdW-DF2": -4.73, "RPBE": -4.47}, "agreement": "The 4 functionals agree on the sign. They span 0.73 eV, or 14% of r²SCAN+rVV10's value.", "in_r²SCAN+rVV10": {"geometry": {"about": "A bond here is a distance within 0.4 Å of the sum of two covalent radii, or 0.3 Å with H.", "binding": "Its O is bonded to 3 Nb of the surface, in a hollow with no atom of the next layer beneath it.", "bonds_to_the_surface": {"adsorbate O to surface Nb": {"ang": [2.2, 2.2, 2.29], "bond_index_ICOBI": [0.35, 0.35, 0.27]}}, "height_of_its_lowest_O_over_the_outermost_Nb_ang": 1.37, "its_most_changed_bonds_free_and_adsorbed_ang": {"O–H": [[0.973, 0.964]]}, "largest_move_in_the_slab_but_for_H_ang": {"Nb": 0.11}, "shortest_distance_to_its_periodic_images_ang": 11.41}, "parts_of_the_energy_eV": {"straining_the_slab": 0.09, "straining_the_adsorbate": 0.01, "joining_the_two_in_those_shapes": -5.3}, "rVV10's_term_within_the_whole_eV": -0.13, "bader_charges_e": {"net_on_the_adsorbate's_atoms": -0.73, "at_its_closest_bonds_before_and_after": {"adsorbate O": [-0.56, -1.34], "surface Nb": [-0.11, 0.19]}}, "dipole_of_the_free_adsorbate_debye": 1.64, "work_function_clean_and_covered_eV": [4.67, 4.31], "d_band_centre_of_the_clean_site_from_the_fermi_level_eV": {"Nb": 0.98}, "moments_muB": {"free_adsorbate": 1.0, "clean_slab": 0.0, "slab_with_the_adsorbate": 0.0, "of_which_on_the_adsorbate_by_hirshfeld": 0.0}, "vibrations": {"about": "Harmonic and unscaled. The slab is fixed but for atoms bonded to the adsorbate (unless 6.5 or more times as heavy as their partner), so some modes are partly the slab's. The zero-point change is with all of it fixed. The adsorbed list has only modes with over 12% of their kinetic energy on the adsorbate. Modes against the surface are rough, and those under 100 cm⁻¹ aren't listed.", "free_per_cm": [3716], "adsorbed_per_cm": [3775, 647, 567, 429, 325, 221], "change_of_zero_point_energy_on_adsorption_eV": 0.13}, "structure": {"about": "In Å, from the slab's nearest atom, with z along the outward normal.", "cell_ang": [[11.411, 0.0, 0.0], [-3.804, 10.758, 0.0], [0.0, 0.0, 24.0]], "adsorbate": ["O 0.50 1.69 1.32", "H 0.50 1.69 2.28"], "nearest_atoms_of_the_slab": ["Nb 0.00 0.00 0.00", "Nb 1.92 2.72 0.00", "Nb -1.02 2.76 -0.02", "Nb 2.95 -0.05 -0.08", "Nb 0.96 1.36 -2.25", "Nb 0.96 5.39 -0.09", "Nb -2.84 0.02 -0.09", "Nb -1.90 1.37 -2.28", "Nb 0.00 4.06 -2.28", "Nb 4.76 2.71 -0.05"]}}, "as_the_other_functionals_relaxed_it": {"rev-vdW-DF2": {"lattice_longer_by_percent": 0.0, "bond_from_its_O_to_Nb_ang": 2.21}, "vdW-DF2": {"lattice_longer_by_percent": 2.6, "bond_from_its_O_to_Nb_ang": 2.27}, "RPBE": {"lattice_longer_by_percent": 1.1, "bond_from_its_O_to_Nb_ang": 2.24}}, "orbital_levels_from_the_vacuum_eV": {"about": "An empty level within 1.2 eV of the vacuum is left out.", "r²SCAN+rVV10": {"free_adsorbate": {"highest_filled": -7.69, "lowest_empty": -5.34}}}, "runs_below": "They are those on the slab with its adsorbate, and any that ran out of memory. The references' had like inputs, and are left out with their warnings. The first steps were stopped after six on purpose, which the DFT code can call a failure.", "run_times": ["relaxations with a learned potential, and not DFT (66 atoms): 11 s on one shared H100.", "search for poses with the learned potential PET-MAD-S 1.6.0 and D3 (66 atoms): 281 s on 16 vCPUs (AMD EPYC).", "r²SCAN+rVV10 first steps from several poses in the DFT code, 3 runs (66 atoms): 1,489 to 2,417 s each on 8 vCPUs (AMD EPYC, Intel Xeon).", "r²SCAN+rVV10 relaxation (66 atoms): 698 s on 8 vCPUs (Intel Xeon).", "r²SCAN+rVV10 forces at displaced structures, for vibrations, in the DFT code (66 atoms): 4,593 s on 8 vCPUs (Intel Xeon).", "r²SCAN+rVV10 single point (66 atoms): 1,102 s on 16 vCPUs (AMD EPYC).", "rev-vdW-DF2 relaxation (66 atoms): 273 s on 8 vCPUs (Intel Xeon).", "rev-vdW-DF2 single point (66 atoms): 103 s on 8 vCPUs (Intel Xeon).", "vdW-DF2 relaxation (66 atoms): 573 s on 8 vCPUs (Intel Xeon).", "vdW-DF2 single point (66 atoms): 225 s on 8 vCPUs (Intel Xeon).", "RPBE relaxation (66 atoms): 287 s on 8 vCPUs (Intel Xeon).", "RPBE single point (66 atoms): 93 s on 8 vCPUs (AMD EPYC)."]}